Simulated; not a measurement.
{"formula": "MgCoP4O12", "space_group": "C2/c", "property": "orbital make-up of the electronic states", "method": {"name": "r²SCAN+U (U = 2.3 eV on Co), with Löwdin's projections of the states", "program": "our DFT code", "known_error": "In our tests on eleven compounds of Cr to Ni, VASP's U, which acts on other orbitals than our DFT code's, gave the d states 1 to 9 points more of the valence edge, in one made the lowest empty state another band's, and moved the d states' centre up by up to 0.4 eV and the anion's p down by up to 0.6 in the five where those were compared, while another choice of orbitals often changes a share by 10 to 60% of itself."}, "notes": ["Our DFT code projects the states on free atoms' orbitals, made orthogonal by Löwdin's method, and our own script averages over energy, so counts and shares are approximate.", "A shell's centre is the mean energy of the middle 80% of its filled states, over all its element's atoms, and its marks are the means around their 10% and 90% points. Its count includes its share of the bonds, so a formally empty shell has one too.", "Energies are from the valence-band top, and states are counted down to −12 eV. A shell may have gaps between its marks, so its centre is a mean and needn't be a level. Weight in a distant band can pull a mark far out, and the centre too.", "The U lowers the filled states of the shell that it acts on and raises the empty ones, so these figures depend on its size.", "The shares of the highest filled and the lowest empty state are means over any states that are degenerate with them. Those within 0.3 eV can differ, since a flatter band nearby can outweigh that state.", "The rest of the states lies in shells that aren't named, such as most elements' outer s, or in no orbital, as between the atoms. Most metals' empty p shells aren't projected on, so their neighbours' counts and shares take in part of that weight.", "The remaining notes are on the crystal's structure and ground state.", "In our tests on oxides, the gap in r²SCAN with a U missed measured ones by 0.5 eV on average, and was about as often too wide as too narrow.", "r²SCAN+U can choose the wrong magnetic order, or give one to a crystal that really has none."], "caution": "Some of these results are doubtful; see the notes after them.", "values": {"filled_shells": {"Co 3d": {"electrons_per_atom": 7.2, "centre_eV": -2.18, "lower_mark_eV": -5.2, "upper_mark_eV": -0.2}, "P 3p": {"electrons_per_atom": 1.1, "centre_eV": -6.54, "lower_mark_eV": -10.5, "upper_mark_eV": -2.6}, "O 2p": {"electrons_per_atom": 5.0, "centre_eV": -3.89, "lower_mark_eV": -7.7, "upper_mark_eV": -1.5}}, "shares_within_0.3_eV_of_the_valence_band_top_percent": {"Co 3d": 78, "O 2p": 20, "P 3p": 1, "the rest": 1}, "shares_within_0.3_eV_of_the_conduction_band_bottom_percent": {"Co 3d": 95, "O 2p": 3, "P 3p": 1, "the rest": 2}, "shares_of_the_highest_filled_state_percent": {"Co 3d": 75, "O 2p": 23, "P 3p": 1, "the rest": 1}, "shares_of_the_lowest_empty_state_percent": {"Co 3d": 95, "O 2p": 3, "P 3p": 1, "the rest": 2}}, "structure": {"cell": {"a": 11.768, "b": 8.267, "c": 10.023, "beta": 119.01}, "sites": [["Mg", "4e", 0, 0.552, 0.25], ["Co", "4c", 0.25, 0.25, 0], ["P", "8f", 0.0093, 0.2389, 0.4778], ["P", "8f", 0.1972, 0.0097, 0.6958], ["O", "8f", 0.0292, 0.3803, 0.4033], ["O", "8f", 0.0465, 0.2608, 0.9158], ["O", "8f", 0.0766, 0.108, 0.1495], ["O", "8f", 0.1447, 0.146, 0.5664], ["O", "8f", 0.1995, 0.421, 0.8225], ["O", "8f", 0.2326, 0.0777, 0.8466]], "relaxed_in": "r²SCAN+U (U = 2.3 eV on Co)", "starting_structure": "a calculated one from the Materials Project"}, "ground_state": {"method": "r²SCAN+U", "program": "our DFT code", "energy_above_hull_meV_per_atom": 0, "magnetic_order": "antiferromagnetic"}, "notes_on_the_results": {"notes": ["What a shell has below the lowest energy that is counted, as in the 2s bands of N, O and F, is left out, so its count can be short. That limit may run through a band here, so the marks and centres of P 3p may depend on it.", "The remaining notes are on the crystal's structure and ground state.", "The electrons with a U may settle in several states, and this is the lowest that a search found in this cell."]}, "run_times": {"this_property": ["Our DFT code, r²SCAN+U single point with density of states (36 atoms, 4×4×4 k-mesh, 9×9×9 k-mesh for the density of states, spin-polarised): 5.8 min on 16 vCPUs (AMD EPYC)."]}}